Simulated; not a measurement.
{"formula": "CsRb3K2Sb2", "space_group": "P3m1", "property": "effective masses", "method": {"name": "r²SCAN+rVV10 without spin–orbit coupling or phonons, as the bare bands' conductivity masses, averaged over each edge's carriers at 300 K", "program": "The DFT code and BoltzTraP2 26.3.1", "known_error": "In our tests against HSE06 with spin–orbit coupling, r²SCAN's mean masses were 8% off for the electrons of 12 semiconductors and 13% off for the holes of nine, which were mostly too light."}, "notes": ["A carrier's mass is the harmonic mean over directions.", "The distance to the next band is the least at one k-point, among the states within 0.1 eV of the edge.", "Spin–orbit coupling on its heavy atoms can change the masses markedly.", "The remaining notes are on the crystal's structure and ground state.", "Without spin–orbit coupling, a narrow gap in r²SCAN+rVV10 of a compound of Sb, Te, Hg or Tl can be too wide as well as too narrow."], "caution": "Some of these results are doubtful; see the notes after them.", "structure": {"cell": {"a": 6.142, "c": 11.407}, "sites": [["Cs", "1a", 0, 0, 0], ["Rb", "1a", 0, 0, 0.3309], ["Rb", "1b", "1/3", "2/3", 0.4976], ["Rb", "1b", "1/3", "2/3", 0.829], ["K", "1c", "2/3", "1/3", 0.1709], ["K", "1c", "2/3", "1/3", 0.6562], ["Sb", "1a", 0, 0, 0.6598], ["Sb", "1b", "1/3", "2/3", 0.1686]], "relaxed_in": "r²SCAN+rVV10", "starting_structure": "a calculated one from the Open Quantum Materials Database"}, "values": {"electron_mass_mₑ": 0.19, "electron_masses_by_direction_mₑ": {"in the ab plane": 0.2, "along c": 0.17}, "electron_density_of_states_mass_mₑ": 0.18, "effective_density_of_conduction_states_at_300_K_per_cm3": 1.9e+18, "conduction_bottom_at": "Γ", "distance_to_the_next_conduction_band_eV": 1.87, "hole_mass_mₑ": 3.0, "hole_masses_by_direction_mₑ": {"in the ab plane": 2.8, "along c": 3.4}, "hole_density_of_states_mass_mₑ": 6.8, "effective_density_of_valence_states_at_300_K_per_cm3": 4.4e+20, "valence_top_at": "M", "distance_to_the_next_valence_band_eV": 0.04}, "ground_state": {"method": "r²SCAN+rVV10", "program": "dft", "energy_above_hull_meV_per_atom": 19, "magnetic_order": "none"}, "notes_on_the_results": {"notes": ["With spin–orbit coupling the valence top is at H, so the holes' masses may differ from these."]}, "run_times": {"this_property": ["r²SCAN+rVV10 single point with band energies, 2 runs (8 atoms, 75 k-points): 17 s (bands at 28 k-points) and 29 s (bands at 31 k-points) on 4 vCPUs (Intel Xeon).", "r²SCAN+rVV10 single point with band energies, 4 runs (8 atoms, 75 k-points): from 8 s (bands at 114 k-points) to 33 s (bands at 320 k-points) on 16 vCPUs (Intel Xeon), summing to 80 s.", "BoltzTraP2, band interpolation and Boltzmann transport (8 atoms, 6 bands, 305 irreducible k-points): 20 s on 4 vCPUs (AMD EPYC).", "Together these used 26 vCPU-minutes."]}}